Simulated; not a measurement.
{"formula": "Ba3PuNb2O9", "space_group": "P-3m1", "property": "relaxed structure and formation energy", "method": {"name": "r²SCAN+U (U = 1 eV on Pu)", "program": "dft", "known_error": "On 18 oxides and halides of Np and Pu in our tests, each left out of the fit of its elements' energies, it missed measured formation enthalpies by 0.04 eV per atom on average, but, partly against estimated enthalpies, it put some halides 0.05 to 0.27 too low."}, "notes": ["A learned potential took the relaxation's first steps, and DFT finished it. No distortion of lower symmetry was looked for, except any that an order of spins or orbitals brings, so the crystal may be unstable against one.", "The values with spin–orbit coupling rest on a further run, with no atom moved and the spins started along c. All the others leave it out.", "The hull is built from a list of measured and predicted phases of these elements, in the same method. Most of those were relaxed by a learned potential and then loosely by DFT, which in a few left the potential's cell as it was.", "The energies of the metals with a U, and of O₂, F₂ and Cl₂, each have a shift that is fitted to measured formation enthalpies.", "The density takes Pu's mass number as 244.", "The states at the Fermi level are averaged over about 0.1 eV.", "A label such as Ba1 counts that element's sites, in the structure's order.", "The formation energy is relative to bcc Ba, Pu's fitted energy, bcc Nb and O₂'s fitted energy.", "Our list of phases has no other structure of this formula, so none was compared.", "The moments on plutonium are the spins alone, without the orbital moment, which opposes the spin and is usually as large or larger. The real moments on plutonium, and their order, may be quite different, or they may vanish. With five 5f electrons plutonium's real moment is about 1 μB at most, and with six it is zero, so a larger spin here doesn't mean a larger real moment.", "Plutonium has no stable isotope, so this crystal is radioactive.", "The formation energy isn't corrected for spin–orbit coupling.", "r²SCAN+U can choose the wrong magnetic order, or give one to a crystal that really has none."], "caution": "Some of these results are doubtful; see the notes after them.", "structure": {"cell": {"a": 5.931, "c": 7.468}, "sites": [["Ba", "1a", 0, 0, 0], ["Ba", "2d", "1/3", "2/3", 0.3157], ["Pu", "1b", 0, 0, 0.5], ["Nb", "2d", "1/3", "2/3", 0.8395], ["O", "3e", 0.5, 0, 0], ["O", "6i", 0.1749, 0.8251, 0.6912]], "relaxed_in": "r²SCAN+U (U = 1 eV on Pu)", "before_relaxation": {"source": "a calculated one from the Alexandria database", "space_group": "P-3m1", "cell": {"a": 6.015, "c": 7.404}, "sites": [["Ba", "1a", 0, 0, 0], ["Ba", "2d", "1/3", "2/3", 0.3267], ["Pu", "1b", 0, 0, 0.5], ["Nb", "2d", "1/3", "2/3", 0.8393], ["O", "3e", 0.5, 0, 0], ["O", "6i", 0.1745, 0.8255, 0.6809]]}}, "values": {"formation_energy_eV_per_atom": -3.27, "energy_above_hull_meV_per_atom": 21, "band_gap_eV": 0.0, "states_at_fermi_level_per_eV_per_atom": 0.2, "unenhanced_sommerfeld_coefficient_mJ_per_K2_per_mol_of_atoms": 0.46, "density_g_per_cm3": 7.2, "volume_Å3_per_atom": 15.17, "magnetic_order": "antiferromagnetic", "kind_of_order_is_decided_in_this_method": true, "net_moment_μB_per_formula_unit": 0.0, "band_gap_with_spin_orbit_eV": 0.0, "states_at_fermi_level_with_spin_orbit_per_eV_per_atom": 0.2, "dimensions_of_bonding": 3, "is_polar": false, "nearest_neighbours_Å": {"Nb–O": 1.97, "Pu–O": 2.29, "Ba–O": 2.91}, "neighbours": {"Ba1": "12 O (6 at 2.92 and 6 at 2.97 Å) [BaO₁₂ cuboctahedron]", "Ba2": "12 O (3 at 2.91, 6 at 2.97 and 3 at 3.24 Å) [BaO₁₂ cuboctahedron]", "Pu": "6 O at 2.29 Å [PuO₆ octahedron, angles 85 to 95°]", "Nb": "6 O (3 at 1.97 and 3 at 2.09 Å) [NbO₆ octahedron]", "O1": "2 Nb at 2.09 Å (180° apart) and 4 Ba (2 at 2.91 and 2 at 2.97 Å)", "O2": "1 Nb at 1.97 Å, 1 Pu at 2.29 Å and 4 Ba (1 at 2.92, 2 at 2.97 and 1 at 3.24 Å)"}, "shortest_distances_of_other_pairs_Å": {"Ba–Nb": 3.56, "Ba–Pu": 3.69}, "lowest_mixture_of_other_formulas": [{"formula": "Ba2PuNbO6", "space_group": "C2/m", "share_of_atoms": 0.667, "formation_energy_eV_per_atom": -3.335, "structure_is_from": "our own calculations"}, {"formula": "BaNbO3", "space_group": "Pm-3m", "share_of_atoms": 0.333, "formation_energy_eV_per_atom": -3.205, "structure_is_from": "the Materials Project"}], "energy_above_that_mixture_meV_per_atom": 21}, "notes_on_the_results": {"notes": ["Through its 12 O, Ba1 shares faces with 6 Ba, 2 Pu and 6 Nb, and corners with 12 Ba. Through its 12 O, Ba2 shares faces with 6 Ba, 3 Pu and 5 Nb, and corners with 12 Ba. Through its 6 O, Pu shares faces with 8 Ba, and corners with 6 Nb. Through its 6 O, Nb shares faces with 8 Ba, and corners with 3 Pu and 3 Nb (Nb–O–Nb 180°).", "Occupations of the f shells' natural orbitals, out of 1 for each spin, with U = 1 eV on Pu: Pu, majority 0.99, 0.98 × 2, 0.96, 0.95, 0.09 × 2 and minority 0.06 × 2, 0.05, 0.03 × 2, 0.02, 0.00. These 5f orbitals are found without spin–orbit coupling, which would mix them, so the real states are combinations of them.", "The electrons with a U may settle in several states, and this is the lowest that a search found in this cell.", "Its Fermi level lies about 0.4 eV above a gap of about 0.4 eV, with 2 electrons between them for every 30 atoms.", "The crystal comes out as a metal with its U, which suits insulators: a U favours moments, and an order of charges or orbitals that would open a gap can be missed."]}, "run_times": {"relaxation_and_ground_state": ["The learned potential PET-OMat, first guess at the structure, which DFT may not use (15 atoms): 11 s on 4 vCPUs (AMD EPYC).", "r²SCAN+U single point, 6 runs (spin-polarised): from 36 s (30 atoms, 12 k-points, light settings) to 6.4 min (15 atoms, 48 k-points) on 4 vCPUs (Intel Xeon), summing to 13 min.", "r²SCAN+U single point, 14 runs (spin-polarised, light settings): from 28 s (15 atoms, 144 k-points) to 1.9 min (30 atoms, 72 k-points) on 16 vCPUs, summing to 14 min.", "r²SCAN+U search for the lowest filling of the orbitals, 3 runs (spin-polarised, light settings): from 67 s (30 atoms, 9 k-points) to 4.0 min (15 atoms, 16 k-points) on 4 vCPUs (Intel Xeon), summing to 8.1 min.", "r²SCAN+U relaxation, 6 runs (spin-polarised): from 2.0 min (15 atoms, 486 k-points, 4 steps) to 22 min (30 atoms, 243 k-points, 8 steps) on 16 vCPUs, summing to 49 min.", "r²SCAN+U single point with band energies (30 atoms, 243 k-points, bands at 164 k-points, spin-polarised): 6.0 min on 16 vCPUs (Intel Xeon).", "r²SCAN+U single point with density of states (30 atoms, 50 k-points, 400-point k-mesh for the density of states, spin-polarised): 78 s on 16 vCPUs (Intel Xeon).", "r²SCAN+U+SOC single point with density of states (30 atoms, 50 k-points, 400-point k-mesh for the density of states): 34 min on 32 vCPUs (Intel Xeon).", "Together these used 39 vCPU-hours."]}}